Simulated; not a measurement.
{"formula": "BaBi2Se4", "space_group": "Cmcm", "property": "orbital make-up of the electronic states", "method": {"name": "r²SCAN+rVV10, with Löwdin's projections of the states", "program": "our DFT code", "known_error": "In our tests on 61 crystals, our DFT code and VASP agreed within 0.05 eV on a centre and 1 point on a share nine times in ten, but another choice of orbitals often changes a share by 10 to 60% of itself, and typically moves a centre by 0.1 eV, or by 0.3 for an early metal's d and 0.7 for a metal's p."}, "notes": ["Our DFT code projects the states on free atoms' orbitals, made orthogonal by Löwdin's method, and our own script averages over energy, so counts and shares are approximate.", "A shell's centre is the mean energy of the middle 80% of its filled states, over all its element's atoms, and its marks are the means around their 10% and 90% points. Its count includes its share of the bonds, so a formally empty shell has one too.", "Energies are from the valence-band top, and states are counted down to −17 eV. A shell may have gaps between its marks, so its centre is a mean and needn't be a level. Weight in a distant band can pull a mark far out, and the centre too.", "The shares of the highest filled and the lowest empty state are means over any states that are degenerate with them. Those within 0.3 eV can differ, since a flatter band nearby can outweigh that state.", "The rest of the states lies in shells that aren't named, such as most elements' outer s, or in no orbital, as between the atoms. Most metals' empty p shells aren't projected on, so their neighbours' counts and shares take in part of that weight.", "The empty d shell of Ba is projected on for the shares, and not for the counts.", "The d shell of Ba is wide enough to take in part of the neighbours' states, so its weight in the filled states can be too high.", "These states are calculated without spin–orbit coupling, which would split Ba 5p, Bi 6p and Se 4p, and could mix or swap the make-up of the band edges.", "The remaining notes are on the crystal's structure and ground state.", "The ground state's two gaps alone don't show whether spin–orbit coupling has inverted the bands.", "Without spin–orbit coupling, the gap in r²SCAN+rVV10 of a compound of Pb, Bi or Po can be far wider than the real one, as it is in PbTe and Bi₂Te₃.", "With spin–orbit coupling a gap in r²SCAN+rVV10 is usually too narrow, unless the bands are inverted, so it needn't be nearer the real one than the gap without."], "caution": "The crystal's structure or ground state is in some doubt; see the notes after the results.", "values": {"filled_shells": {"Ba 5p": {"electrons_per_atom": 6.0, "centre_eV": -12.51, "lower_mark_eV": -13.2, "upper_mark_eV": -11.7}, "Bi 6s": {"electrons_per_atom": 2.0, "centre_eV": -10.14, "lower_mark_eV": -13.3, "upper_mark_eV": -3.5}, "Bi 6p": {"electrons_per_atom": 2.3, "centre_eV": null, "lower_mark_eV": null, "upper_mark_eV": -1.9}, "Se 4p": {"electrons_per_atom": 4.8, "centre_eV": -1.81, "lower_mark_eV": -4.3, "upper_mark_eV": -0.5}}, "shares_within_0.3_eV_of_the_valence_band_top_percent": {"Se 4p": 83, "Bi 6s": 11, "Ba 5d": 3, "Bi 6p": 2, "the rest": 2}, "shares_within_0.3_eV_of_the_conduction_band_bottom_percent": {"Bi 6p": 64, "Se 4p": 16, "Ba 5d": 3, "Bi 6s": 2, "the rest": 15}, "shares_of_the_highest_filled_state_percent": {"Se 4p": 83, "Bi 6s": 14, "Bi 6p": 1, "the rest": 2}, "shares_of_the_lowest_empty_state_percent": {"Bi 6p": 72, "Se 4p": 10, "Bi 6s": 2, "the rest": 16}}, "structure": {"cell": {"a": 4.261, "b": 13.914, "c": 14.407}, "sites": [["Ba", "4c", 0, 0.1114, 0.25], ["Bi", "8f", 0, 0.3655, 0.0689], ["Se", "4a", 0, 0, 0], ["Se", "4c", 0, 0.4427, 0.25], ["Se", "8f", 0, 0.2687, 0.6146]], "relaxed_in": "r²SCAN+rVV10", "starting_structure": "a calculated one from the Alexandria database"}, "ground_state": {"method": "r²SCAN+rVV10", "program": "our DFT code", "energy_above_hull_meV_per_atom": 39, "magnetic_order": "none"}, "notes_on_the_results": {"notes": ["Part of Bi 6p lies far down, among the s bands, which pull its lower mark down to −11.0 eV, and can pull its centre too, which comes out at −3.85 eV, so neither is given as a value.", "The highest energy at which Ba 5p holds most of the states is −12.28 eV, with no empty range between that and the next filled states.", "The remaining notes are on the crystal's structure and ground state.", "The crystal lies 39 meV per atom above another structure of this formula, one built by analogy with a form of BaBi₂S₄, in space group P-6."]}, "run_times": {"this_property": ["Our DFT code, r²SCAN+rVV10 single point with density of states, 2 runs (14 atoms, 147 k-points, 784-point k-mesh for the density of states): 56 to 71 s each on 16 vCPUs (AMD EPYC).", "Of these, the runs added for the analysis of the shells (methods run: r²SCAN+rVV10) used 19 vCPU-minutes.", "Of these, the runs added for the analysis of the band edges (methods run: r²SCAN+rVV10) used 15 vCPU-minutes.", "A calculation may also rest on runs that weren't added for it."]}}